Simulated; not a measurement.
{"series": "on α-cristobalite SiO₂(101) with 4.9 single silanols per nm²: first HfL₄ binds at O–H and loses L as HL; and in this step H₂O replaces the grafted group's L with OH, releasing HL, helped by one H₂O from the gas, which passes the proton on", "what_changes": "the ligand L", "about": "These values are gathered from the members' own records, and the series may have further members that aren't given here. A pair of members is compared in the methods that have both. The methods disagree on it if two put it in opposite orders, each by more than any stated margin, and it's otherwise too close to tell if one is within that margin. Signs are counted likewise. A percentage is null where the mean size is within the margin. Agreement between methods doesn't show that they're right.", "quantities": [{"quantity": "the barrier from the lowest earlier minimum on the surface to the saddle, in eV", "methods_and_checks": ["Plane-wave PAW DFT on slabs in the DFT code, with no zero-point terms. A learned potential proposed the structures, r²SCAN+rVV10 converged them, and any other method is a single point on those. This sort of step missed our check against measurements. Against 4 measured apparent activation energies, of silanes with silica's OH and of water with Al–CH₃, with zero-point terms added, r²SCAN+rVV10 was off by 0.27 eV on average (31% of their mean size), and too low in 2. On the same structures the error was 0.26 eV (30%) in HSE06-D3(BJ), 0.28 eV (33%) in rev-vdW-DF2, 0.48 eV (56%) in RPBE. Of 5 differences over 0.3 eV between those cases, r²SCAN+rVV10 had the right sign in 3, and was off by 0.45 eV (55%) on average. One reference was measured in supercritical CO₂, and one is our slope through two measured rates. No barrier of a metal precursor, or on a nitride, was checked. As a rough test of energies, one molecule's ligand exchanges in r²SCAN+rVV10 released this share of a whole cycle's measured heat, which includes the film's condensation: 72% for Al₂O₃. RPBE has no dispersion term, so can put a state that dispersion binds, as it does a large adsorbed molecule, far too high. The methods' agreement is therefore also counted without it."], "members": [{"member": "Br", "note": "Only a part of the step has a saddle."}, {"member": "Cl", "note": "Its own record lists a doubt. Its saddle is very loose, or another motion's.", "r²SCAN+rVV10": 1.37, "HSE06-D3(BJ)": 1.38, "rev-vdW-DF2": 1.25, "RPBE": 1.05, "ωB97M-V": 1.51}, {"member": "I", "note": "Only a part of the step has a saddle."}, {"member": "NEtMe", "r²SCAN+rVV10": 0.35, "HSE06-D3(BJ)": 0.48, "rev-vdW-DF2": 0.42, "RPBE": 0.62, "ωB97M-V": 0.53}, {"member": "NEt₂", "note": "Its own record lists a doubt.", "r²SCAN+rVV10": 0.37, "HSE06-D3(BJ)": 0.49, "rev-vdW-DF2": 0.43, "RPBE": 0.56, "ωB97M-V": 0.43}, {"member": "OMe", "note": "Its own record lists a doubt.", "r²SCAN+rVV10": 0.56, "HSE06-D3(BJ)": 0.58, "rev-vdW-DF2": 0.5, "RPBE": 0.35, "ωB97M-V": 0.65}], "agreement": {"margin": 0.03, "all methods but RPBE": {"on_each_member's_sign": {"agree": 4, "disagree": 0}, "on_each_pair's_order": {"agree": 5, "disagree": 0, "too_close_to_tell": 1}}, "all methods": {"on_each_member's_sign": {"agree": 4, "disagree": 0}, "on_each_pair's_order": {"agree": 3, "disagree": 2, "too_close_to_tell": 1}}, "HSE06-D3(BJ) against r²SCAN+rVV10": {"on_each_member's_sign": {"agree": 4, "disagree": 0}, "on_each_pair's_order": {"agree": 5, "disagree": 0, "too_close_to_tell": 1}, "mean_difference": 0.07, "mean_absolute_difference_as_percent_of_the_mean_size": 10.6, "mean_absolute_difference_in_changes_between_members_as_percent_of_their_mean_size": 14.2}, "rev-vdW-DF2 against r²SCAN+rVV10": {"on_each_member's_sign": {"agree": 4, "disagree": 0}, "on_each_pair's_order": {"agree": 5, "disagree": 0, "too_close_to_tell": 1}, "mean_difference": -0.0125, "mean_absolute_difference_as_percent_of_the_mean_size": 11.7, "mean_absolute_difference_in_changes_between_members_as_percent_of_their_mean_size": 21.2}, "ωB97M-V against r²SCAN+rVV10": {"on_each_member's_sign": {"agree": 4, "disagree": 0}, "on_each_pair's_order": {"agree": 5, "disagree": 0, "too_close_to_tell": 1}, "mean_difference": 0.117, "mean_absolute_difference_as_percent_of_the_mean_size": 17.7, "mean_absolute_difference_in_changes_between_members_as_percent_of_their_mean_size": 12.6}, "RPBE against r²SCAN+rVV10": {"on_each_member's_sign": {"agree": 4, "disagree": 0}, "on_each_pair's_order": {"agree": 3, "disagree": 2, "too_close_to_tell": 1}, "mean_difference": -0.0175, "mean_absolute_difference_as_percent_of_the_mean_size": 37.4, "mean_absolute_difference_in_changes_between_members_as_percent_of_their_mean_size": 66.8}}}, {"quantity": "the largest rise on the whole way from the reactants to the products, any desorption included, in eV", "methods_and_checks": ["Plane-wave PAW DFT on slabs in the DFT code, with no zero-point terms. A learned potential proposed the structures, r²SCAN+rVV10 converged them, and any other method is a single point on those. This sort of step missed our check against measurements. Against 4 measured apparent activation energies, of silanes with silica's OH and of water with Al–CH₃, with zero-point terms added, r²SCAN+rVV10 was off by 0.27 eV on average (31% of their mean size), and too low in 2. On the same structures the error was 0.26 eV (30%) in HSE06-D3(BJ), 0.28 eV (33%) in rev-vdW-DF2, 0.48 eV (56%) in RPBE. Of 5 differences over 0.3 eV between those cases, r²SCAN+rVV10 had the right sign in 3, and was off by 0.45 eV (55%) on average. One reference was measured in supercritical CO₂, and one is our slope through two measured rates. No barrier of a metal precursor, or on a nitride, was checked. As a rough test of energies, one molecule's ligand exchanges in r²SCAN+rVV10 released this share of a whole cycle's measured heat, which includes the film's condensation: 72% for Al₂O₃. RPBE has no dispersion term, so can put a state that dispersion binds, as it does a large adsorbed molecule, far too high. The methods' agreement is therefore also counted without it."], "members": [{"member": "Br", "note": "Its own record lists a doubt.", "r²SCAN+rVV10": 2.1, "HSE06-D3(BJ)": 2.07, "rev-vdW-DF2": 1.86, "RPBE": 0.97, "ωB97M-V": 2.01}, {"member": "Cl", "note": "Its own record lists a doubt.", "r²SCAN+rVV10": 2.16, "HSE06-D3(BJ)": 2.07, "rev-vdW-DF2": 1.93, "RPBE": 1.09, "ωB97M-V": 2.06}, {"member": "I", "note": "Its own record lists a doubt.", "r²SCAN+rVV10": 1.9, "HSE06-D3(BJ)": 1.98, "rev-vdW-DF2": 1.67, "ωB97M-V": 1.84}, {"member": "NEtMe", "r²SCAN+rVV10": 1.19, "HSE06-D3(BJ)": 1.07, "rev-vdW-DF2": 1.02, "RPBE": 0.62, "ωB97M-V": 1.11}, {"member": "NEt₂", "note": "Its own record lists a doubt.", "r²SCAN+rVV10": 1.15, "HSE06-D3(BJ)": 1.01, "rev-vdW-DF2": 0.96, "RPBE": 0.56, "ωB97M-V": 1.14}, {"member": "OMe", "note": "Its own record lists a doubt.", "r²SCAN+rVV10": 1.94, "HSE06-D3(BJ)": 1.72, "rev-vdW-DF2": 1.72, "RPBE": 0.54, "ωB97M-V": 1.8}], "agreement": {"margin": 0.03, "all methods but RPBE": {"on_each_member's_sign": {"agree": 6, "disagree": 0}, "on_each_pair's_order": {"agree": 12, "disagree": 1, "too_close_to_tell": 2}}, "all methods": {"on_each_member's_sign": {"agree": 6, "disagree": 0}, "on_each_pair's_order": {"agree": 10, "disagree": 2, "too_close_to_tell": 3}}, "HSE06-D3(BJ) against r²SCAN+rVV10": {"on_each_member's_sign": {"agree": 6, "disagree": 0}, "on_each_pair's_order": {"agree": 13, "disagree": 1, "too_close_to_tell": 1}, "mean_difference": -0.0867, "mean_absolute_difference_as_percent_of_the_mean_size": 6.5, "mean_absolute_difference_in_changes_between_members_as_percent_of_their_mean_size": 23.8}, "rev-vdW-DF2 against r²SCAN+rVV10": {"on_each_member's_sign": {"agree": 6, "disagree": 0}, "on_each_pair's_order": {"agree": 15, "disagree": 0}, "mean_difference": -0.213, "mean_absolute_difference_as_percent_of_the_mean_size": 12.3, "mean_absolute_difference_in_changes_between_members_as_percent_of_their_mean_size": 6.1}, "ωB97M-V against r²SCAN+rVV10": {"on_each_member's_sign": {"agree": 6, "disagree": 0}, "on_each_pair's_order": {"agree": 13, "disagree": 1, "too_close_to_tell": 1}, "mean_difference": -0.08, "mean_absolute_difference_as_percent_of_the_mean_size": 4.6, "mean_absolute_difference_in_changes_between_members_as_percent_of_their_mean_size": 10.0}, "RPBE against r²SCAN+rVV10": {"on_each_member's_sign": {"agree": 5, "disagree": 0}, "on_each_pair's_order": {"agree": 8, "disagree": 1, "too_close_to_tell": 1}, "mean_difference": -0.952, "mean_absolute_difference_as_percent_of_the_mean_size": 55.7, "mean_absolute_difference_in_changes_between_members_as_percent_of_their_mean_size": 75.1}}}, {"quantity": "the saddle's energy from the gas, in eV", "methods_and_checks": ["Plane-wave PAW DFT on slabs in the DFT code, with no zero-point terms. A learned potential proposed the structures, r²SCAN+rVV10 converged them, and any other method is a single point on those. This sort of step missed our check against measurements. Against 4 measured apparent activation energies, of silanes with silica's OH and of water with Al–CH₃, with zero-point terms added, r²SCAN+rVV10 was off by 0.27 eV on average (31% of their mean size), and too low in 2. On the same structures the error was 0.26 eV (30%) in HSE06-D3(BJ), 0.28 eV (33%) in rev-vdW-DF2, 0.48 eV (56%) in RPBE. Of 5 differences over 0.3 eV between those cases, r²SCAN+rVV10 had the right sign in 3, and was off by 0.45 eV (55%) on average. One reference was measured in supercritical CO₂, and one is our slope through two measured rates. No barrier of a metal precursor, or on a nitride, was checked. As a rough test of energies, one molecule's ligand exchanges in r²SCAN+rVV10 released this share of a whole cycle's measured heat, which includes the film's condensation: 72% for Al₂O₃. RPBE has no dispersion term, so can put a state that dispersion binds, as it does a large adsorbed molecule, far too high. The methods' agreement is therefore also counted without it."], "members": [{"member": "Br", "note": "Only a part of the step has a saddle."}, {"member": "Cl", "note": "Its own record lists a doubt. Its saddle is very loose, or another motion's.", "r²SCAN+rVV10": -0.56, "HSE06-D3(BJ)": -0.4, "rev-vdW-DF2": -0.47, "RPBE": 0.19, "ωB97M-V": -0.31}, {"member": "I", "note": "Only a part of the step has a saddle."}, {"member": "NEtMe", "r²SCAN+rVV10": -0.98, "HSE06-D3(BJ)": -0.77, "rev-vdW-DF2": -0.82, "RPBE": 0.11, "ωB97M-V": -0.68}, {"member": "NEt₂", "note": "Its own record lists a doubt.", "r²SCAN+rVV10": -0.79, "HSE06-D3(BJ)": -0.64, "rev-vdW-DF2": -0.67, "RPBE": -0.07, "ωB97M-V": -0.6}, {"member": "OMe", "note": "Its own record lists a doubt.", "r²SCAN+rVV10": -1.35, "HSE06-D3(BJ)": -1.11, "rev-vdW-DF2": -1.19, "RPBE": -0.26, "ωB97M-V": -1.12}], "agreement": {"margin": 0.03, "all methods but RPBE": {"on_each_member's_sign": {"agree": 4, "disagree": 0}, "on_each_pair's_order": {"agree": 6, "disagree": 0}}, "all methods": {"on_each_member's_sign": {"agree": 2, "disagree": 2}, "on_each_pair's_order": {"agree": 5, "disagree": 1}}, "HSE06-D3(BJ) against r²SCAN+rVV10": {"on_each_member's_sign": {"agree": 4, "disagree": 0}, "on_each_pair's_order": {"agree": 6, "disagree": 0}, "mean_difference": 0.19, "mean_absolute_difference_as_percent_of_the_mean_size": 20.7, "mean_absolute_difference_in_changes_between_members_as_percent_of_their_mean_size": 12.5}, "rev-vdW-DF2 against r²SCAN+rVV10": {"on_each_member's_sign": {"agree": 4, "disagree": 0}, "on_each_pair's_order": {"agree": 6, "disagree": 0}, "mean_difference": 0.133, "mean_absolute_difference_as_percent_of_the_mean_size": 14.4, "mean_absolute_difference_in_changes_between_members_as_percent_of_their_mean_size": 9.8}, "ωB97M-V against r²SCAN+rVV10": {"on_each_member's_sign": {"agree": 4, "disagree": 0}, "on_each_pair's_order": {"agree": 6, "disagree": 0}, "mean_difference": 0.242, "mean_absolute_difference_as_percent_of_the_mean_size": 26.4, "mean_absolute_difference_in_changes_between_members_as_percent_of_their_mean_size": 13.7}, "RPBE against r²SCAN+rVV10": {"on_each_member's_sign": {"agree": 2, "disagree": 2}, "on_each_pair's_order": {"agree": 5, "disagree": 1}, "mean_difference": 0.913, "mean_absolute_difference_as_percent_of_the_mean_size": 99.2, "mean_absolute_difference_in_changes_between_members_as_percent_of_their_mean_size": 56.6}}}, {"quantity": "the adsorption energy, in eV", "methods_and_checks": ["Plane-wave PAW DFT on slabs in the DFT code, with no zero-point terms. A learned potential proposed the structures, r²SCAN+rVV10 converged them, and any other method is a single point on those. This sort of step missed our check against measurements. Against 4 measured apparent activation energies, of silanes with silica's OH and of water with Al–CH₃, with zero-point terms added, r²SCAN+rVV10 was off by 0.27 eV on average (31% of their mean size), and too low in 2. On the same structures the error was 0.26 eV (30%) in HSE06-D3(BJ), 0.28 eV (33%) in rev-vdW-DF2, 0.48 eV (56%) in RPBE. Of 5 differences over 0.3 eV between those cases, r²SCAN+rVV10 had the right sign in 3, and was off by 0.45 eV (55%) on average. One reference was measured in supercritical CO₂, and one is our slope through two measured rates. No barrier of a metal precursor, or on a nitride, was checked. As a rough test of energies, one molecule's ligand exchanges in r²SCAN+rVV10 released this share of a whole cycle's measured heat, which includes the film's condensation: 72% for Al₂O₃. RPBE has no dispersion term, so can put a state that dispersion binds, as it does a large adsorbed molecule, far too high. The methods' agreement is therefore also counted without it."], "members": [{"member": "Br", "note": "Its own record lists a doubt.", "r²SCAN+rVV10": -1.89, "HSE06-D3(BJ)": -1.75, "rev-vdW-DF2": -1.68, "RPBE": -0.8, "ωB97M-V": -1.79}, {"member": "Cl", "note": "Its own record lists a doubt.", "r²SCAN+rVV10": -1.93, "HSE06-D3(BJ)": -1.77, "rev-vdW-DF2": -1.72, "RPBE": -0.86, "ωB97M-V": -1.82}, {"member": "I", "note": "Its own record lists a doubt.", "r²SCAN+rVV10": -1.85, "HSE06-D3(BJ)": -1.74, "rev-vdW-DF2": -1.64, "RPBE": -0.73, "ωB97M-V": -1.77}, {"member": "NEtMe", "r²SCAN+rVV10": -1.33, "HSE06-D3(BJ)": -1.25, "rev-vdW-DF2": -1.24, "RPBE": -0.51, "ωB97M-V": -1.21}, {"member": "NEt₂", "note": "Its own record lists a doubt.", "r²SCAN+rVV10": -1.16, "HSE06-D3(BJ)": -1.13, "rev-vdW-DF2": -1.1, "RPBE": -0.63, "ωB97M-V": -1.03}, {"member": "OMe", "note": "Its own record lists a doubt.", "r²SCAN+rVV10": -1.91, "HSE06-D3(BJ)": -1.69, "rev-vdW-DF2": -1.69, "RPBE": -0.62, "ωB97M-V": -1.77}], "agreement": {"margin": 0.03, "all methods but RPBE": {"on_each_member's_sign": {"agree": 6, "disagree": 0}, "on_each_pair's_order": {"agree": 9, "disagree": 1, "too_close_to_tell": 5}}, "all methods": {"on_each_member's_sign": {"agree": 6, "disagree": 0}, "on_each_pair's_order": {"agree": 7, "disagree": 2, "too_close_to_tell": 6}}, "HSE06-D3(BJ) against r²SCAN+rVV10": {"on_each_member's_sign": {"agree": 6, "disagree": 0}, "on_each_pair's_order": {"agree": 9, "disagree": 1, "too_close_to_tell": 5}, "mean_difference": 0.123, "mean_absolute_difference_as_percent_of_the_mean_size": 7.3, "mean_absolute_difference_in_changes_between_members_as_percent_of_their_mean_size": 21.7}, "rev-vdW-DF2 against r²SCAN+rVV10": {"on_each_member's_sign": {"agree": 6, "disagree": 0}, "on_each_pair's_order": {"agree": 13, "disagree": 0, "too_close_to_tell": 2}, "mean_difference": 0.167, "mean_absolute_difference_as_percent_of_the_mean_size": 9.9, "mean_absolute_difference_in_changes_between_members_as_percent_of_their_mean_size": 20.6}, "ωB97M-V against r²SCAN+rVV10": {"on_each_member's_sign": {"agree": 6, "disagree": 0}, "on_each_pair's_order": {"agree": 10, "disagree": 0, "too_close_to_tell": 5}, "mean_difference": 0.113, "mean_absolute_difference_as_percent_of_the_mean_size": 6.8, "mean_absolute_difference_in_changes_between_members_as_percent_of_their_mean_size": 7.1}, "RPBE against r²SCAN+rVV10": {"on_each_member's_sign": {"agree": 6, "disagree": 0}, "on_each_pair's_order": {"agree": 10, "disagree": 2, "too_close_to_tell": 3}, "mean_difference": 0.987, "mean_absolute_difference_as_percent_of_the_mean_size": 58.8, "mean_absolute_difference_in_changes_between_members_as_percent_of_their_mean_size": 83.8}}}, {"quantity": "the reaction energy, in eV", "methods_and_checks": ["Plane-wave PAW DFT on slabs in the DFT code, with no zero-point terms. A learned potential proposed the structures, r²SCAN+rVV10 converged them, and any other method is a single point on those. This sort of step missed our check against measurements. Against 4 measured apparent activation energies, of silanes with silica's OH and of water with Al–CH₃, with zero-point terms added, r²SCAN+rVV10 was off by 0.27 eV on average (31% of their mean size), and too low in 2. On the same structures the error was 0.26 eV (30%) in HSE06-D3(BJ), 0.28 eV (33%) in rev-vdW-DF2, 0.48 eV (56%) in RPBE. Of 5 differences over 0.3 eV between those cases, r²SCAN+rVV10 had the right sign in 3, and was off by 0.45 eV (55%) on average. One reference was measured in supercritical CO₂, and one is our slope through two measured rates. No barrier of a metal precursor, or on a nitride, was checked. As a rough test of energies, one molecule's ligand exchanges in r²SCAN+rVV10 released this share of a whole cycle's measured heat, which includes the film's condensation: 72% for Al₂O₃. RPBE has no dispersion term, so can put a state that dispersion binds, as it does a large adsorbed molecule, far too high. The methods' agreement is therefore also counted without it."], "members": [{"member": "Br", "note": "Its own record lists a doubt.", "r²SCAN+rVV10": 0.21, "HSE06-D3(BJ)": 0.32, "rev-vdW-DF2": 0.18, "RPBE": 0.17, "ωB97M-V": 0.22}, {"member": "Cl", "note": "Its own record lists a doubt.", "r²SCAN+rVV10": 0.23, "HSE06-D3(BJ)": 0.3, "rev-vdW-DF2": 0.21, "RPBE": 0.23, "ωB97M-V": 0.24}, {"member": "I", "note": "Its own record lists a doubt.", "r²SCAN+rVV10": 0.05, "HSE06-D3(BJ)": 0.24, "rev-vdW-DF2": 0.03, "RPBE": -0.04, "ωB97M-V": 0.07}, {"member": "NEtMe", "r²SCAN+rVV10": -0.62, "HSE06-D3(BJ)": -0.59, "rev-vdW-DF2": -0.59, "RPBE": -1.2, "ωB97M-V": -0.58}, {"member": "NEt₂", "note": "Its own record lists a doubt.", "r²SCAN+rVV10": -0.59, "HSE06-D3(BJ)": -0.56, "rev-vdW-DF2": -0.57, "RPBE": -1.46, "ωB97M-V": -0.51}, {"member": "OMe", "note": "Its own record lists a doubt.", "r²SCAN+rVV10": 0.03, "HSE06-D3(BJ)": 0.02, "rev-vdW-DF2": 0.04, "RPBE": -0.08, "ωB97M-V": 0.03}], "agreement": {"margin": 0.03, "all methods but RPBE": {"on_each_member's_sign": {"agree": 4, "disagree": 0, "too_close_to_tell": 2}, "on_each_pair's_order": {"agree": 12, "disagree": 0, "too_close_to_tell": 3}}, "all methods": {"on_each_member's_sign": {"agree": 4, "disagree": 2}, "on_each_pair's_order": {"agree": 12, "disagree": 1, "too_close_to_tell": 2}}, "HSE06-D3(BJ) against r²SCAN+rVV10": {"on_each_member's_sign": {"agree": 5, "disagree": 0, "too_close_to_tell": 1}, "on_each_pair's_order": {"agree": 12, "disagree": 0, "too_close_to_tell": 3}, "mean_difference": 0.07, "mean_absolute_difference_as_percent_of_the_mean_size": 25.4, "mean_absolute_difference_in_changes_between_members_as_percent_of_their_mean_size": 19.2}, "rev-vdW-DF2 against r²SCAN+rVV10": {"on_each_member's_sign": {"agree": 4, "disagree": 0, "too_close_to_tell": 2}, "on_each_pair's_order": {"agree": 12, "disagree": 0, "too_close_to_tell": 3}, "mean_difference": -0.00167, "mean_absolute_difference_as_percent_of_the_mean_size": 7.5, "mean_absolute_difference_in_changes_between_members_as_percent_of_their_mean_size": 6.7}, "ωB97M-V against r²SCAN+rVV10": {"on_each_member's_sign": {"agree": 5, "disagree": 0, "too_close_to_tell": 1}, "on_each_pair's_order": {"agree": 12, "disagree": 0, "too_close_to_tell": 3}, "mean_difference": 0.0267, "mean_absolute_difference_as_percent_of_the_mean_size": 9.2, "mean_absolute_difference_in_changes_between_members_as_percent_of_their_mean_size": 7.5}, "RPBE against r²SCAN+rVV10": {"on_each_member's_sign": {"agree": 4, "disagree": 1, "too_close_to_tell": 1}, "on_each_pair's_order": {"agree": 12, "disagree": 0, "too_close_to_tell": 3}, "mean_difference": -0.282, "mean_absolute_difference_as_percent_of_the_mean_size": 97.7, "mean_absolute_difference_in_changes_between_members_as_percent_of_their_mean_size": 89.8}}}]}